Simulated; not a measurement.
{"formula": "K3VBr6", "space_group": "R-3c", "property": "magnetic ordering temperature, exchange couplings and magnons", "method": {"name": "r²SCAN+U+rVV10 (U = 1 eV on V) fit to collinear orders' energies, with a classical Monte Carlo", "program": "The DFT code and UppASD 6.0.2", "known_error": "On oxides and fluorides with a U it was mostly too low, and came within a quarter of the measured ordering temperature for 7 of 9 in our first test but only 1 of 11 in a second, where it gave 0.1 to 2 times the measured one, and it was far too high for a ferromagnetic iodide."}, "notes": ["These values belong to the calculated collinear order, which may well not be the real one, and another order would have others.", "The couplings are from the energies of collinear orders, with the relaxed crystal held. 10 runs were made, in cells of up to 40 atoms. The k-meshes have 8 to 27 points.", "The Curie–Weiss temperature is much rougher than an ordering temperature, and can have the wrong sign where couplings compete.", "A coupling's neighbours are the number of such pairs that an atom of its first site has, on average.", "With the same couplings, quantum spins S would have mean-field and Curie–Weiss temperatures (S + 1)/S times as large as these classical ones.", "With a U the couplings and magnons may still be too strong. Classical spins order too low, which can hide that in the temperature.", "The remaining notes are on the crystal's structure and ground state.", "In our tests on five chlorides and bromides, the gap in r²SCAN with a U was up to 1.5 eV too narrow.", "r²SCAN+U+rVV10 can choose the wrong magnetic order, or give one to a crystal that really has none."], "caution": "Some of these results are doubtful; see the notes after them.", "structure": {"cell": {"a": 12.399, "c": 14.382}, "sites": [["K", "18e", 0.3774, 0, 0.25], ["V", "6b", 0, 0, 0], ["Br", "36f", 0.0291, 0.1806, 0.3957]], "relaxed_in": "r²SCAN+U+rVV10 (U = 1 eV on V)", "starting_structure": "a guess, made by putting other elements into another crystal's structure, and relaxing or resizing it with learned potentials"}, "values": {"neel_temperature_K": 1.5, "mean_field_temperature_K": 1.8, "curie_weiss_temperature_K": 0.54, "model_keeps_the_order": true, "magnon_bandwidth_meV": 0.78, "mean_spins_with_what_they_induce_μB": {"V": 2.0}, "chief_couplings": [{"pair": "V–V", "distance_Å": 7.19, "neighbours": 2, "spins": "opposed", "J_meV": -0.03}, {"pair": "V–V", "distance_Å": 7.55, "neighbours": 6, "spins": "opposed", "J_meV": -0.02}, {"pair": "V–V", "distance_Å": 8.62, "neighbours": 6, "spins": "parallel", "J_meV": 0.05}]}, "ground_state": {"method": "r²SCAN+U+rVV10", "program": "dft", "energy_above_hull_meV_per_atom": 0, "magnetic_order": "antiferromagnetic", "kind_of_order_is_decided_in_this_method": false}, "notes_on_the_results": {"notes": ["They are fitted to E = −Σ J e·e over pairs of unit vectors, so a positive J favours parallel spins. There are 3 couplings, out to 8.6 Å, which take in those of longer bonds. The fit misses the energies by 0.00 meV per spin, where those energies span 0.39 meV per spin.", "All of one atom's couplings add up to: V +0.48 meV. In such a sum each counts as positive where it favours this order. In the model, parallel spins lie 0.17 meV per spin above this order, with the structure held.", "In the model this order is stable against every small turn, so no spiral, canting or other order lies lower.", "The order's stiffness depends on distant couplings, which stand in for all longer ones, so the Monte Carlo's figure is rough.", "The magnons are from linear spin-wave theory without anisotropy, and long waves travel at 0.20 km/s. But the long waves depend too much on distant couplings for that to be given as a value.", "The remaining notes are on the crystal's structure and ground state.", "An estimate puts this formula's other structure higher. It rests on a stored DFT result in the DFT code's r²SCAN+U, shifted by a fit to the scale of the DFT code's r²SCAN+U+rVV10. Only the shift depends on a structure that a learned potential relaxed.", "The magnetic order is undecided, since the lowest states are too close to rank with confidence. The spins lie 7.2 Å or more apart and hardly couple, so they would be paramagnetic at all but the lowest temperatures.", "The gap depends on the order: in r²SCAN+U+rVV10 and on the same k-points, another state, with a net moment of 2.0 μB per formula unit, has a gap that is 0.12 eV narrower."]}, "run_times": {"this_property": ["r²SCAN+U+rVV10 single point, 10 runs (spin-polarised): from 11 s to 52 s (both of those: 40 atoms, 12 k-points) on 16 vCPUs, summing to 3.6 min.", "UppASD, classical Heisenberg Monte Carlo temperature scan with the model's ground state and spin waves (2 spins and 14 couplings per cell, supercells of some thousands of spins): 21 s on 16 vCPUs (AMD EPYC).", "Together these used 63 vCPU-minutes."]}}